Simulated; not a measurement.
{"formula": "Cs2Te2", "space_group": "Pbam", "property": "surface energy and band edges", "of": {"face": "(1 1 0)", "termination": "Cs, with Te at 1.28 Å beneath it as cut"}, "method": {"name": "r²SCAN+rVV10 on a slab, with HSE06 for the band edges that are marked so", "program": "our DFT code", "known_error": "In our tests on ten faces, ionisation energies were on average 0.4 eV off in HSE06 and 0.8 in r²SCAN, and up to 1.1 and 1.7 too low (MgO), and seven faces' affinities 0.3 and 0.4 eV off on average, and up to 0.9 and 1.2; the surface energy is untested."}, "notes": ["The band edges are the crystal's own, and leave out the face's states in the gap.", "The cut breaks 18.4 Cs–Te (3.95 to 4.09 Å) bonds per nm², besides 6.1 Cs–Cs (3.76 to 3.99 Å) contacts, for the two new faces together.", "The slab is bare and stoichiometric. A learned potential (PET-OMat) chose its cut and starting positions, from which r²SCAN+rVV10 relaxed it, with its middle held. A reconstruction may have been missed.", "The values leave out spin–orbit coupling.", "The remaining notes are on the crystal's structure and ground state.", "The gap in r²SCAN+rVV10 is typically 20 to 30% too narrow, by our tests."], "caution": "Some of these results are doubtful; see the notes after them.", "structure": {"cell": {"a": 6.075, "b": 11.538, "c": 4.993}, "sites": [["Cs", "4g", 0.1645, 0.1379, 0], ["Te", "4h", 0.1374, 0.4024, 0.5]], "relaxed_in": "r²SCAN+rVV10", "starting_structure": "a calculated one from the Materials Project", "slab": {"atoms": 32, "thickness_A": 21.5, "surface_cell": {"a": 4.99, "b": 13.04, "gamma": 90.0}}}, "values": {"surface_energy_J_per_m2": 0.3, "ionisation_energy_eV": 2.44, "electron_affinity_eV": 1.12, "ionisation_energy_hse06_eV": 2.7, "electron_affinity_hse06_eV": 0.87, "gap_at_face_eV": 1.2, "empty_surface_states_below_conduction_bottom_eV": 0.12, "tensile_surface_stress_averaged_over_directions_N_per_m": -0.3, "outer_atoms_move_out_from_slab_middle_A": {"Cs": -0.25}}, "ground_state": {"method": "r²SCAN+rVV10", "program": "our DFT code", "energy_above_hull_meV_per_atom": 0, "magnetic_order": "none"}, "notes_on_the_results": {"notes": ["The lowest of the face's empty states lies only 1.24 eV under the vacuum level, and so may reach well outside the face.", "The remaining notes are on the crystal's structure and ground state.", "Only estimates put some other structures of this formula higher, so one may still be lower. They rest on stored DFT results in our DFT code's r²SCAN and VASP's r²SCAN, shifted by a fit to the scale of our DFT code's r²SCAN+rVV10. Only the shift depends on structures that a learned potential relaxed."]}, "run_times": {"this_property": ["The learned potential PET-OMat, first guess at the structure, which DFT may not use (8 atoms): 9 s on 4 vCPUs (AMD EPYC).", "The learned potential PET-OMat, screening and relaxations of candidate slabs, 3 runs (at most 128 atoms): from 42 s (1 face) to 4.2 min (13 faces) on 16 vCPUs (AMD EPYC), summing to 5.9 min.", "Our DFT code, r²SCAN+rVV10 relaxation in a fixed cell (8 atoms, 12 k-points, cell with vacuum, 4 steps): 22 s on 4 vCPUs (AMD EPYC).", "Our DFT code, r²SCAN+rVV10 relaxation in a fixed cell, 5 runs (cell with vacuum): from 12 s (16 atoms, 12 k-points, 2 steps) to 39 s (32 atoms, 8 k-points, 6 steps) on 16 vCPUs (AMD EPYC), summing to 2.5 min.", "Our DFT code, r²SCAN+rVV10 single point, 8 runs: from 10 s (8 atoms, 40 k-points) to 38 s (24 atoms, 6 k-points, cell with vacuum) on 4 vCPUs (AMD EPYC), summing to 2.9 min.", "Our DFT code, r²SCAN+rVV10 single point, 4 runs (10 k-points, cell with vacuum): from 19 s (24 atoms) to 30 s (32 atoms) on 16 vCPUs (AMD EPYC), summing to 99 s.", "Our DFT code, r²SCAN+rVV10 single point with band energies, 3 runs (cell with vacuum): from 35 s (16 atoms, 20 k-points, bands at 22 k-points) to 61 s (32 atoms, 10 k-points, bands at 18 k-points) on 16 vCPUs (AMD EPYC), summing to 2.3 min.", "Our DFT code, r²SCAN+rVV10 single point with band energies, 2 runs (8 atoms, bands at 1 k-point): 8 s (30 k-points) and 12 s (64 k-points) on 4 vCPUs (AMD EPYC).", "Our DFT code, HSE06 single point with band energies (8 atoms, 64 k-points, bands at 3 k-points): 46 s on 32 vCPUs (AMD EPYC).", "Our DFT code, HSE06 single point, 3 runs (cell with vacuum): from 13 s (8 atoms, 6 k-points) to 69 s (24 atoms, 6 k-points) on 16 vCPUs (AMD EPYC), summing to 2.0 min.", "Together these used 4.5 vCPU-hours.", "These runs were for 3 cuts of its faces together."]}}